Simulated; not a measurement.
{"formula": "CeCu2Ge2", "space_group": "I4/mmm", "property": "magnetic ground state among collinear orders", "method": {"name": "r²SCAN", "program": "dft", "known_error": "On compounds of Ce, Yb and the actinides in our tests, it told rightly whether a magnet has a net moment or is an antiferromagnet in 29 of 41, and gave moments to 30 of 43 that have no magnetic order."}, "notes": ["The moments are spins alone, and a site's is that within a sphere whose radius is about 0.4 of its atom's shortest bond.", "r²SCAN leaves the 4f electron of trivalent Ce at the Fermi level, which can make an insulator a metal. A partly filled 4f shell has several states in r²SCAN, and a calculation can end in one that is up to 0.1 eV per atom above the lowest.", "r²SCAN can give a metal moments that are too large, or that the real one lacks, and can choose the wrong order.", "The moment on Ce is the spin alone, without the orbital moment, which opposes the spin and is usually larger."], "caution": "Some of these results are doubtful; see the notes after them.", "values": {"magnetic_order": "antiferromagnetic", "kind_of_order_is_decided_in_this_method": true, "net_moment_μB_per_formula_unit": 0.0, "site_moments_μB": {"Ce": [0.89, -0.89]}, "list_of_orders_from_another_structure_or_filling": [{"order": "the ground state's order (spins opposed in half of the Ce–Ce pairs at 4.15 Å and 2/3 at 5.87 Å)", "energy_meV_per_magnetic_atom": -82}, {"order": "spins opposed in all of the Ce–Ce pairs at 4.15 Å and 1/3 at 5.87 Å", "energy_meV_per_magnetic_atom": -10.2}, {"order": "spins opposed in none of the Ce–Ce pairs at 4.15 Å and 2/3 at 5.87 Å", "energy_meV_per_magnetic_atom": -7.2}, {"order": "parallel spins", "energy_meV_per_magnetic_atom": 0}]}, "structure": {"cell": {"a": 4.145, "c": 10.219}, "sites": [["Ce", "2a", 0, 0, 0], ["Cu", "4d", 0, 0.5, 0.25], ["Ge", "4e", 0, 0, 0.3769]], "relaxed_in": "r²SCAN", "starting_structure": "a calculated one from the Materials Project"}, "measured": ["The measured magnetic order of its Ce atoms is antiferromagnetic, in a spiral with k = (0.285, 0.285, 0.54), at 1.5 K, by neutron scattering, on a single crystal (Singh et al., arXiv:1204.4375, 2012).", "The measured ordered moment of its Ce atoms is 1.05 μB, in an incommensurate, amplitude-modulated structure, at 1.6 K, by neutron diffraction (quoted by Krimmel and Loidl, Physica B, 1997). In Ce the orbital moment opposes the spin and is often the larger, so the measured moment can't be compared with a calculated spin, and any nearness of the two is chance.", "A real order can be non-collinear, or repeat over a longer distance than any of the few arrangements that are calculated.", "An ordered moment that is measured by neutrons includes the orbital part, and in an antiferromagnet is lowered by zero-point fluctuations of the spins, while a calculated one is the spin within a sphere."], "ground_state": {"method": "r²SCAN", "program": "dft", "energy_above_hull_meV_per_atom": 0}, "notes_on_the_results": {"notes": ["By their coarse meshes of k-points, the list's energies can be several meV off.", "Learned potentials relaxed some other structures of this formula and put them higher, and DFT didn't calculate them, so one may still be lower.", "Spins are opposed in half of the Ce–Ce pairs at 4.15 Å and in all at 5.86 Å. The spins form alternating (101) layers, 3.8 Å apart.", "This is the lowest state found from five collinear starts. The list's distances and energies, per Ce, are from rougher runs with fewer k-points, on the structure to which parallel spins first relaxed. With the two compared states relaxed and with the full k-points, this state lies 30 meV per Ce below parallel spins. The list leaves out the state without moments, which lies at +114.", "Parallel spins gain 83 meV per Ce by a distortion that changes the crystal's symmetry, to which an opposed order led, and the comparison allows for that. Much of that gain may come from another filling of the f orbitals, and not from the atoms' moves.", "The list is from before parallel spins gained 83 meV per Ce, so its differences hold much of that gain, and aren't couplings of the spins."]}}